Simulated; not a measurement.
{"formula": "CuV3O8", "space_group": "Cm", "property": "lattice thermal conductivity", "of": {"temperature_K": 300}, "method": {"name": "harmonic phonons by finite displacements in r²SCAN", "program": "Our DFT code for the forces and phonopy 4.13 for the interpolation, with our own scripts for the force constants and sums", "known_error": "In our tests of r²SCAN, 11 of 136 crystals with a measured structure had an imaginary mode, and in 7 crystals whose lowest mode was at 20i to 73i cm⁻¹, VASP's lay within 9 cm⁻¹ of it."}, "notes": ["The electrons are smeared by 0.15 eV, which weakens any anomaly that comes from the Fermi surface.", "The k-points can move a metal's low modes far: in our tests a denser mesh raised one by half in one metal, and made a large imaginary one real in another.", "The spectrum is that of this magnetic state, and weak moments that the real metal lacks could hide an instability.", "Wavevectors q are in the reciprocal axes of the conventional cell.", "The remaining notes are on the crystal's structure and ground state.", "r²SCAN binds monovalent Cu in oxides too weakly against divalent Cu and the metal, by about 0.1 eV for each Cu atom in our test against measurement. So it makes Cu₂O unstable against CuO and Cu, though the real one is stable.", "Without a U, r²SCAN can turn an insulating oxide or halide with moments into a metal.", "r²SCAN can give a metal moments that are too large, or that the real one lacks, and can choose the wrong order."], "caution": "The crystal's structure or ground state is in some doubt; see the notes after the results.", "structure": {"cell": {"a": 12.062, "b": 3.422, "c": 7.543, "beta": 108.13}, "sites": [["Cu", "2a", 0, 0, 0], ["V", "2a", 0.0827, 0, 0.5011], ["V", "2a", 0.2924, 0, 0.0593], ["V", "2a", 0.3893, 0, 0.6026], ["O", "2a", 0.0568, 0, 0.2787], ["O", "2a", 0.1499, 0, 0.9669], ["O", "2a", 0.2465, 0, 0.5872], ["O", "2a", 0.3238, 0, 0.2843], ["O", "2a", 0.4512, 0, 0.8341], ["O", "2a", 0.575, 0, 0.5771], ["O", "2a", 0.8383, 0, 1.0063], ["O", "2a", 0.9255, 0, 0.5484]], "relaxed_in": "r²SCAN", "starting_structure": "a calculated one from the Materials Project"}, "values": {"conductivity_W_per_m_K": null}, "ground_state": {"method": "r²SCAN", "program": "our DFT code", "energy_above_hull_meV_per_atom": 53, "magnetic_order": "ferrimagnetic", "kind_of_order_is_decided_in_this_method": false}, "notes_on_the_results": {"notes": ["No conductivity was calculated, since the Boltzmann equation needs every phonon to be real.", "There are imaginary modes at 1 of the 6 wavevectors that were calculated. The lowest calculated mode is 17i cm⁻¹ at q = (1/2, 1/2, 0). It has 37% of its kinetic energy on Cu, 35% on O and 28% on V. So in r²SCAN the crystal would distort at 0 K, but that functional can invent such a mode in a magnetic metal. In our test it gave a stable ferromagnet (hcp Co) a mode of about 250i cm⁻¹ in two codes, where PBEsol has a real one at 266 cm⁻¹. The interpolation between the waves goes down to 65i cm⁻¹, which may be its own error.", "The remaining notes are on the crystal's structure and ground state.", "The crystal's relaxation moved far from the starting structure.", "Another structure of this formula, one from OQMD in space group C2/m, lies 13 meV per atom below the crystal.", "The magnetic order is undecided, since the lowest states are too close to rank with confidence."]}, "run_times": {"this_property": ["Our DFT code, r²SCAN single point, 290 runs (spin-polarised): from 30 s (12 atoms, 384 k-points) to 6.2 min (24 atoms, 480 k-points) on 16 vCPUs, summing to 9.6 h.", "phonopy, phonon spectrum and thermal properties from given force constants (12 atoms): 2 s on 4 vCPUs (AMD EPYC).", "phonopy, phonon density of states from given force constants (12 atoms): 2 s on 4 vCPUs (AMD EPYC).", "Together these used 153 vCPU-hours."]}}